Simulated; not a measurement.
{"property": "migration barrier of a dopant or an impurity", "host": "HfO2", "host_structure": "monoclinic", "guest": "N", "defect": "interstitial N", "charge": 3, "unpaired_electrons": 0, "choice_of_charge": "A rough first look in r²SCAN tried the charges +3, +1, −1 and −3. This one was taken as the lowest of those over part of the gap. It needn't be the stable one at a given Fermi level.", "definition": "The highest point of the lowest path that was found on which the guest can travel without end in at least one direction, counted from the defect's lowest form (a form is a relaxed local minimum), at a fixed charge and spin. As for diffusion in equilibrium, the path needn't pass through that form, though a guest that starts there has to get out of it first. The guest may take a host atom's site while that atom stays beside it (within 3.3 Å for the lowest form, unless the path has a lower one, and about 4.7 Å on the way, or 0.3 Å more in the larger cell). It leaves out the energy to form the defect, and any trapping at others.", "method": "Plane-wave PAW DFT in our DFT code, on the host's r²SCAN lattice, with the supercell fixed and all atoms free. Forms were relaxed from many starts and joined by climbing-image elastic bands, in r²SCAN at 420 eV, in 96 sites with one mean-value k-point. The search then went on from its low forms and hops in 240 sites with the Γ point. In all it took 200 relaxations and 158 bands in r²SCAN. r²SCAN's barrier is from single points on the deciding structures, at 520 eV with one mean-value k-point. HSE06's adds to each of those the change from r²SCAN to HSE06 in the 96-site cell, where both relaxed the forms and the bands. HSE06 had no search of its own. The barrier has no spin polarisation. Single points at 420 eV, with the searches' k-points, then tested the lowest form and the highest saddle against r²SCAN's triplet and, if that lay under 2.5 eV above, against a start with opposite spins. Warnings about magnetism can come from those. A charged cell has a uniform background, and no correction, which would nearly cancel in a barrier. There is no zero-point, thermal, spin–orbit or added dispersion term.", "known_errors": "Against measured barriers of interstitials, r²SCAN missed 13 in covalent semiconductors, mostly silicon, by 0.11 eV on average (at worst 0.75 too low); 5 of H, Li and He in TiO₂, SnO₂ and In₂O₃ by 0.42 eV on average (at worst 1.15 too low); and 10 loosely measured ones, most in nitrides, by 0.43 eV on average (at worst 1.15 too low). HSE06 did about as well. None was of a halogen or in HfO₂, ZrO₂ or Al₂O₃, and a measured barrier can include trapping or be along a harder direction. The search can miss a lower form or path. A second one, with other random starts and twice the effort, moved 3 of 97 barriers by over 0.1 eV. VASP, on the same structures, came within 0.02 eV of 18 r²SCAN barriers of closed-shell defects in hosts with a gap, on average, and 0.11 at worst.", "migration_barrier_eV": {"r2SCAN": 1.73, "HSE06": 1.56}, "r2SCAN_barrier_is_for_travel": "within the (1 0 0) plane", "directions": {"about": "These are r²SCAN's as relaxed, and those by extent count from form A. Directions and planes are in the conventional cell, and stand for their equivalents, which together may span more dimensions than one path does. All but the lowest had a lighter search, and so are upper bounds.", "r2SCAN_barriers_by_extent_of_travel_eV": {"within the (1 0 0) plane": 1.74, "in all three dimensions": 2.61}}, "path": {"about": "Structures and energies here are r²SCAN's as relaxed, before the final single points, and energies count from form A. A letter stands for all of a form's copies by symmetry, and a hop may be taken either way. Up to five of the lowest forms are listed, with those on the path. Other atoms than those named may lie well off their sites.", "forms": {"A": {"r2SCAN_energy_eV": 0.0, "is": "N between the sites. Nearest to the guest are 2 O at 1.26 to 1.28 Å."}, "B": {"r2SCAN_energy_eV": 0.16, "is": "N 1.0 Å from a site of Hf, with a displaced Hf atom 2.4 Å from it. Nearest to the guest are 3 O at 1.39 to 1.43 Å."}, "C": {"r2SCAN_energy_eV": 0.17, "is": "N 1.0 Å from a site of Hf, with a displaced Hf atom 2.4 Å from it. Nearest to the guest are 2 O at 1.26 to 1.30 Å."}, "D": {"r2SCAN_energy_eV": 0.38, "is": "N between the sites. Nearest to the guest are 2 O at 1.27 to 1.29 Å."}, "E": {"r2SCAN_energy_eV": 0.41, "is": "N between the sites. Nearest to the guest are 3 O at 1.39 to 1.51 Å."}, "F": {"r2SCAN_energy_eV": 0.63, "is": "N between the sites. Nearest to the guest are 2 O at 1.28 to 1.29 Å."}, "G": {"r2SCAN_energy_eV": 0.84, "is": "N between the sites. Nearest to the guest are 2 O at 1.22 to 1.26 Å."}, "H": {"r2SCAN_energy_eV": 1.09, "is": "N between the sites. Nearest to the guest are 2 O at 1.24 Å."}}, "hops": [{"hop": 1, "between": ["A", "G"], "largest_moves": "N by 0.8 Å and O by 0.8 Å", "r2SCAN_energies_along_it_eV": [0.0, 0.6, 0.99, 0.92, 0.84]}, {"hop": 2, "between": ["H", "G"], "largest_moves": "N by 1.5 Å, O by 1.3 Å and O by 1.2 Å", "r2SCAN_energies_along_it_eV": [1.09, 1.61, 1.74, 1.69, 1.56, 1.0, 0.84], "is_the_highest": true}, {"hop": 3, "between": ["F", "H"], "largest_moves": "N by 0.8 Å and O by 0.7 Å", "r2SCAN_energies_along_it_eV": [0.63, 0.68, 0.83, 1.21, 1.09]}, {"hop": 4, "between": ["F", "D"], "largest_moves": "N by 0.7 Å", "r2SCAN_energies_along_it_eV": [0.63, 0.69, 0.6, 0.43, 0.38]}, {"hop": 5, "between": ["A", "D"], "largest_moves": "N by 1.1 Å", "r2SCAN_energies_along_it_eV": [0.0, 0.13, 0.67, 0.83, 0.67, 0.67, 0.38]}], "a_sequence_of_hops_that_repeats": [1, 2, 3, 4, 5], "at_the_highest_saddle": "Nearest to the guest are 3 O at 1.34 to 1.42 Å and 1 Hf at 2.08 Å."}, "r2SCAN_as_relaxed_by_sites_in_the_supercell_eV": {"96": 1.82, "240": 1.74, "96, for the larger cell's form and saddle": 1.81}, "structures": {"about": "The cells are the host's r²SCAN ones. The atoms are those within 4.5 Å of the guest, in Å from it, as r²SCAN relaxed them. The saddle needn't lie beside the lowest form.", "space_group": "P2_1/c (14)", "conventional_cell_ang": [[5.114, 0.0, 0.0], [0.0, 5.182, 0.0], [-0.871, 0.0, 5.223]], "supercell_ang": [[-3.373, 10.363, -10.446], [3.373, 10.363, 10.446], [14.471, 0.0, 5.223]], "lowest_form": ["N 0.00 0.00 0.00", "O 0.30 -0.88 -0.86", "O 0.65 1.08 -0.22", "O -2.02 1.14 0.64", "Hf -1.30 -0.39 2.05", "O 0.42 0.72 2.34", "O -0.20 -2.04 1.43", "Hf 2.42 0.01 -1.14", "O -1.48 1.15 -1.97", "O -2.44 -1.43 0.40", "Hf -0.98 -2.75 -0.48", "Hf -1.06 2.72 -0.59", "O 2.70 -1.42 0.37", "O 1.30 0.67 -2.77", "O -1.80 -1.52 -2.17", "Hf -3.12 0.04 -1.00", "Hf 1.63 2.27 1.72", "O 3.08 1.12 0.57", "Hf -0.48 -0.33 -3.30", "O -0.12 3.23 1.25", "O 0.87 -3.53 -0.37", "Hf 1.59 -3.00 1.62", "O 2.23 -1.51 2.99", "O -0.58 -1.02 3.95", "O 3.14 -1.52 -2.25", "O -2.39 1.14 3.24", "O 0.33 4.00 -1.31", "O 0.74 -1.86 -3.81", "Hf 3.82 -0.41 2.05", "Hf 1.16 0.03 4.23", "O 2.75 1.16 3.24", "O 3.74 1.19 -2.04", "O -2.88 -1.52 3.01", "Hf -3.58 2.18 1.64"], "highest_saddle": ["N 0.00 0.00 0.00", "O 0.39 -0.91 -0.91", "O 0.11 -0.45 1.32", "O 0.75 1.21 -0.04", "Hf -1.87 0.80 -0.42", "Hf 1.64 0.99 1.96", "O -2.61 -0.66 0.78", "O 2.67 -0.60 0.69", "O -2.17 -0.49 -1.98", "Hf 2.11 -2.11 -0.70", "O -2.07 2.15 1.03", "Hf -1.45 -1.71 2.35", "O -1.74 2.16 -1.84", "Hf -0.56 -1.61 -2.96", "O 0.32 2.40 2.56", "O 0.79 -3.52 -0.02", "O 3.03 -0.50 -1.94", "O 0.61 -0.09 -3.60", "O 2.97 2.13 0.86", "O 1.16 2.49 -2.63", "O 0.29 -2.75 2.63", "O -2.05 -3.12 0.89", "Hf 1.96 3.22 -0.81", "O 1.18 -2.64 -2.57", "O -1.58 -3.12 -1.71", "Hf -3.23 -2.14 -0.74", "O 2.19 -0.48 3.30", "O -0.58 -0.83 4.05", "Hf 2.35 0.97 -3.35", "Hf 4.17 0.55 -0.32", "O 0.15 4.12 -0.96", "Hf -3.68 1.00 2.01", "O -4.07 1.49 -0.16", "O 3.49 2.02 -1.72", "O -2.97 -0.48 3.33"]}, "warnings_in_any_run_including_those_set_aside": {"cutoff_below_recommended": "The cutoff of 420 eV is below the recommended 500 eV.", "changed_orbitals": "An atom's p, d or f electrons moved to other orbitals or atoms between two SCF runs.", "neb_end_point": "The last end point is at least 0.949 eV higher than another geometry on the same side of the energy maximum, so the barrier from this end point is underestimated.", "neb_electronic_states": "The barrier may be based on energies from two different electronic states.", "lost_moment": "An atom or the cell lost its initial magnetic moment."}, "run_times": ["a first look at one charge, with several r²SCAN relaxations side by side, in our DFT code (97 atoms): 888 s on 16 vCPUs (AMD EPYC).", "a stretch of the search, which is many r²SCAN relaxations and elastic bands, in our DFT code, 10 runs (97 to 241 atoms): 920 to 6,900 s each on 16 vCPUs (AMD EPYC).", "r²SCAN single point, in our DFT code, 2 runs (97 atoms): 39 to 42 s each on 16 vCPUs (AMD EPYC).", "r²SCAN single point, at the higher cutoff and on the finer mesh, in our DFT code, 5 runs (241 atoms): 120 to 166 s each on 16 vCPUs (AMD EPYC).", "relaxations in r²SCAN and then in HSE06, in our DFT code, 3 runs (97 atoms): 168 to 205 s each on 16 vCPUs (AMD EPYC).", "elastic bands in r²SCAN and then in HSE06, with their ends' relaxations, in our DFT code, 2 runs (97 atoms): 1,003 to 1,588 s each on 16 vCPUs (AMD EPYC).", "HSE06 single point, in our DFT code (97 atoms): 92 s on 16 vCPUs (AMD EPYC).", "r²SCAN single points that test a closed shell against spin-polarised states, in our DFT code, 2 runs (97 to 241 atoms): 96 to 466 s each on 16 vCPUs (AMD EPYC).", "r²SCAN and HSE06 single points that test a closed shell against spin-polarised states, in our DFT code (97 atoms): 383 s on 16 vCPUs (AMD EPYC)."]}